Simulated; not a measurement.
{"formula": "La11Ni4Sn6", "space_group": "C2/m", "property": "electric field gradients and quadrupole couplings", "method": {"name": "r²SCAN", "program": "our DFT code", "known_error": "In our tests on 74 crystals, 83 quadrupole couplings of various elements lay typically 10% from the measured ones, and within 25% four times in five, though small ones can be far off."}, "notes": ["The gradients are for atoms at rest. Vzz is the tensor's principal value of largest size. A coupling is the size of eQVzz/h, for the isotope's tabulated quadrupole moment Q (Stone, IAEA, INDC(NDS)-0833, 2021). A site's number counts its element's sites in the structure's order.", "Spin–orbit coupling is left out, which can move the gradients at and beside Sn. In our tests it moved some heavy elements' by next to nothing, and Bi's in Bi₂Se₃ by over half."], "caution": "Some of these results are doubtful; see the notes after them.", "values": {"sites": {"La1": {"Vzz_1e21_V_per_m2": 27.0, "asymmetry": 0.21, "Vzz_axis": "at 89° to its shortest bond (to Sn)", "isotope": "139La", "quadrupole_coupling_size_MHz": 135, "highest_NQR_line_MHz": 28.7}, "La2": {"Vzz_1e21_V_per_m2": 7.17, "asymmetry": 0.11, "Vzz_axis": "towards a neighbouring Sn", "isotope": "139La", "quadrupole_coupling_size_MHz": 35.7, "highest_NQR_line_MHz": 7.64}, "La3": {"Vzz_1e21_V_per_m2": 10.4, "asymmetry": 0.53, "Vzz_axis": "towards a neighbouring Ni", "isotope": "139La", "quadrupole_coupling_size_MHz": 51.7, "highest_NQR_line_MHz": 10.8}, "La4": {"Vzz_1e21_V_per_m2": 8.46, "asymmetry": 0.32, "Vzz_axis": "towards a neighbouring Sn", "isotope": "139La", "quadrupole_coupling_size_MHz": 42.2, "highest_NQR_line_MHz": 8.94}, "La5": {"Vzz_1e21_V_per_m2": 7.39, "asymmetry": 0.12, "Vzz_axis": "at 51° to its shortest bond (to Ni)", "isotope": "139La", "quadrupole_coupling_size_MHz": 36.8, "highest_NQR_line_MHz": 7.87}, "La6": {"Vzz_1e21_V_per_m2": -7.85, "asymmetry": 0.03, "Vzz_axis": "at 70° to its shortest bond (to Ni)", "isotope": "139La", "quadrupole_coupling_size_MHz": 39.1, "highest_NQR_line_MHz": 8.37}, "Ni1": {"Vzz_1e21_V_per_m2": 7.96, "asymmetry": 0.18, "isotope": "61Ni", "quadrupole_coupling_size_MHz": 31.2, "highest_NQR_line_MHz": 15.7}, "Ni2": {"Vzz_1e21_V_per_m2": 8.97, "asymmetry": 0.3, "isotope": "61Ni", "quadrupole_coupling_size_MHz": 35.1, "highest_NQR_line_MHz": 17.8}, "Sn1": {"Vzz_1e21_V_per_m2": 6.04, "asymmetry": 0.58}, "Sn2": {"Vzz_1e21_V_per_m2": 6.33, "asymmetry": 0.58}, "Sn3": {"Vzz_1e21_V_per_m2": 5.54, "asymmetry": 0.84}}}, "structure": {"cell": {"a": 19.156, "b": 4.596, "c": 14.777, "beta": 106.74}, "sites": [["La", "2a", 0, 0, 0], ["La", "4i", 0.0933, 0, 0.285], ["La", "4i", 0.1497, 0, 0.8568], ["La", "4i", 0.211, 0, 0.6002], ["La", "4i", 0.3375, 0, 0.9213], ["La", "4i", 0.4533, 0, 0.38], ["Ni", "4i", 0.0561, 0, 0.4762], ["Ni", "4i", 0.246, 0, 0.0428], ["Sn", "4i", 0.2582, 0, 0.2322], ["Sn", "4i", 0.3695, 0, 0.5501], ["Sn", "4i", 0.4843, 0, 0.1507]], "relaxed_in": "r²SCAN", "starting_structure": "a guess, made by putting other elements into another crystal's structure, and relaxing or resizing it with learned potentials"}, "ground_state": {"method": "r²SCAN", "program": "our DFT code", "energy_above_hull_meV_per_atom": 6, "magnetic_order": "none"}, "notes_on_the_results": {"notes": ["The gradient at Ni1 and Ni2 is less sure than the known error says. In our repeats of gradients over 0.3 × 10²¹ V/m² that passed our other checks, our DFT code's and VASP's sizes differed by over a quarter at 17 of 48 sites of Ni and 12 of 44 of Ir, against 4% of all others.", "At Ni1, Ni2, Sn1, Sn2 and Sn3, a coarser mesh of k-points may change the gradient by up to a quarter, or by 0.04 × 10²¹ V/m² where it is small.", "Where the asymmetry is near 1, Vzz's sign and axis say little."]}, "run_times": {"this_property": ["Our DFT code, r²SCAN single point with electric field gradients, 2 runs (21 atoms): 43 s (180 k-points) and 65 s (400 k-points) on 16 vCPUs (AMD EPYC)."]}}